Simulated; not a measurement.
{"formula": "Ba2CaP2", "space_group": "P2_1/c", "property": "relaxed structure and formation energy", "method": {"name": "r²SCAN+rVV10", "program": "dft", "known_error": "On compounds with a large volume per atom in our tests, it missed measured formation enthalpies by 0.06 eV per atom and volumes by 1.7% on average. Its competing phases and elements may have used any of our builds. Put on one zero, their energies agreed within 0.13 meV per atom in nine of ten, but about one magnetic run in fifty ended in another state."}, "notes": ["A learned potential took the relaxation's first steps, and DFT finished it. No distortion of lower symmetry was looked for, except any that an order of spins or orbitals brings, so the crystal may be unstable against one.", "The hull is built from a list of measured and predicted phases of these elements, in the same method. Most of those were relaxed by a learned potential and then loosely by DFT, which in a few left the potential's cell as it was.", "A label such as Ba1 counts that element's sites, in the structure's order.", "The formation energy is relative to bcc Ba, fcc Ca and black P (measured enthalpies usually start from red P or else from white P, which lies higher).", "Our list of phases has no other structure of this formula, so none was compared.", "The gap in r²SCAN+rVV10 is typically 20 to 30% too narrow, by our tests."], "structure": {"cell": {"a": 9.844, "b": 8.286, "c": 8.182, "beta": 97.67}, "sites": [["Ba", "4e", 0.0726, 0.2264, 0.0342], ["Ba", "4e", 0.3221, 0.6577, 0.943], ["Ca", "4e", 0.3758, 0.0934, 0.8509], ["P", "4e", 0.127, 0.5631, 0.2392], ["P", "4e", 0.4063, 0.1124, 0.1996]], "relaxed_in": "r²SCAN+rVV10", "before_relaxation": {"source": "a calculated one from the Alexandria database", "space_group": "P2_1/c", "cell": {"a": 9.952, "b": 8.367, "c": 8.251, "beta": 97.88}, "sites": [["Ba", "4e", 0.0714, 0.2283, 0.0371], ["Ba", "4e", 0.3241, 0.654, 0.9378], ["Ca", "4e", 0.3758, 0.0915, 0.8518], ["P", "4e", 0.1279, 0.5646, 0.239], ["P", "4e", 0.4097, 0.1173, 0.199]]}}, "values": {"formation_energy_eV_per_atom": -1.307, "energy_above_hull_meV_per_atom": 0, "cohesive_energy_eV_per_atom": 4.06, "band_gap_eV": 1.76, "gap_is_direct": true, "least_direct_gap_eV": 1.76, "density_g_per_cm3": 3.78, "volume_Å3_per_atom": 33.07, "magnetic_order": "none", "dimensions_of_bonding": 3, "is_polar": false, "nearest_neighbours_Å": {"Ca–P": 2.77, "Ba–P": 3.18}, "neighbours": {"Ba1": "5 P at 3.18 to 3.51 Å [BaP₅ square pyramid]", "Ba2": "5 P at 3.18 to 3.71 Å [distorted BaP₅ square pyramid; 1 more P at 4.34 Å]", "Ca": "4 P (1 at 2.77, 2 at 2.81 and 1 at 2.83 Å) [CaP₄ tetrahedron, angles 102 to 114°]", "P1": "1 Ca at 2.81 Å and 6 Ba at 3.18 to 3.49 Å", "P2": "3 Ca (1 at 2.77, 1 at 2.81 and 1 at 2.83 Å) and 4 Ba at 3.18 to 3.71 Å"}, "shortest_distances_of_other_pairs_Å": {"Ca–Ca": 3.57, "Ba–Ca": 3.68}, "lowest_mixture_of_other_formulas": [{"formula": "Ba3P2", "space_group": "I-42d", "share_of_atoms": 0.5, "formation_energy_eV_per_atom": -1.259, "structure_is_from": "the Materials Project"}, {"formula": "BaCa2P2", "space_group": "P-3m1", "share_of_atoms": 0.5, "formation_energy_eV_per_atom": -1.357, "structure_is_by_analogy": true}], "energy_above_that_mixture_meV_per_atom": 0}, "notes_on_the_results": {"notes": ["Through its 5 P, Ba1 shares edges with 5 Ba and 2 Ca, and corners with 13 Ba (Ba–P–Ba 84 to 154°) and 3 Ca. Through its 5 P, Ba2 shares edges with 4 Ba and 4 Ca, and corners with 11 Ba (Ba–P–Ba 84 to 154°) and 3 Ca. Through its 4 P, Ca shares edges with 6 Ba and 1 Ca, and corners with 6 Ba and 4 Ca (Ca–P–Ca 120 to 137°).", "The relaxed crystal is itself among the listed phases, one from Alexandria.", "No moments survive from a start with parallel spins.", "The band gap is direct, at Γ."]}, "run_times": {"relaxation_and_ground_state": ["The learned potential PET-MAD, first guess at the structure, which DFT may not use (20 atoms): 15 s on 4 vCPUs (AMD EPYC).", "r²SCAN+rVV10 single point, 2 runs (20 atoms): 11 s (18 k-points, spin-polarised) and 13 s (60 k-points) on 16 vCPUs (AMD EPYC).", "r²SCAN+rVV10 relaxation (20 atoms, 18 k-points, 5 steps): 14 s on 16 vCPUs (AMD EPYC).", "r²SCAN+rVV10 single point with band energies, 3 runs (20 atoms, 18 k-points): from 6 s (bands at 5 k-points) to 14 s (bands at 44 k-points) on 16 vCPUs (AMD EPYC), summing to 28 s.", "Together these used 19 vCPU-minutes."]}}